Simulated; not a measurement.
{"series": "The Al–Mo system: Hall coefficients", "what_changes": "the structure, and the share of Mo where the formulas differ", "about": "These values are gathered from the members' own records, and the series may have further members that aren't given here. A pair of members is compared in the methods that have both. The methods disagree on it if two put it in opposite orders, each by more than any stated margin, and it's otherwise too close to tell if one is within that margin. Signs are counted likewise. A percentage is null where the mean size is within the margin. Agreement between methods doesn't show that they're right.", "quantities": [{"quantity": "the mean weak-field Hall coefficient at 295 K, for equal mean free paths, in 1e-10 m³/C", "methods_and_checks": ["Plane-wave PAW DFT, on perfect crystals at zero pressure, some of which may really be disordered, or stable only at another pressure or temperature. The main method is r²SCAN. Every method takes the main one's 0 K lattice. The transport is semiclassical, and the scattering isn't calculated: all states are assumed to have equal paths. The mean is a third of the Hall tensor's trace, and is negative for electrons. Our Hall coefficients missed their lab check, which was fixed beforehand for equal paths. In 15 nonmagnetic compounds at room temperature, two of them silicides and none an aluminide, the main method's differed from the measured ones by a median 59%, with one sign wrong, and 5 of 14 elements' signs were wrong too. For equal times the compounds' differed by 57%, with no sign wrong. With the phonons' own scattering they differed by 39%, with no sign wrong, in the 14 that gave a value. Most of the measurements are of films or were read off figures, and three doubtful ones were left out. Other studies of three of our worst misses, which we looked for only afterwards, differ from those used by up to tenfold and lie nearer to ours, so these figures may overstate our errors up to twofold."], "members": [{"member": "MoAl12 (Im-3)", "note": "In HSE06 the program warned of a possible lower state, with a gap or unpaired spins, though true metals can get that warning too. None was searched for. In r²SCAN its bands' parts of the mean Hall coefficient for equal paths nearly cancel, so unequal scattering could change even its sign.", "r²SCAN": -4.98, "PBEsol": -5.1, "LAK": -4.84, "HSE06": -5.97, "r²SCAN with spin–orbit coupling": -5.08}, {"member": "Al5Mo (R-3c)", "note": "In HSE06 the program warned of a possible lower state, with a gap or unpaired spins, though true metals can get that warning too. None was searched for.", "r²SCAN": -3.72, "PBEsol": -3.73, "LAK": -3.71, "HSE06": -4.16, "r²SCAN with spin–orbit coupling": -3.66}, {"member": "MoAl5 (P6_322)", "note": "In HSE06 the program warned of a possible lower state, with a gap or unpaired spins, though true metals can get that warning too. None was searched for. For a field along at least one axis, the Hall coefficient's sign depends on the scattering.", "r²SCAN": -3.11, "PBEsol": -3.21, "LAK": -3.28, "HSE06": -2.41, "r²SCAN with spin–orbit coupling": -3.08}, {"member": "MoAl4 (Cm)", "note": "In HSE06 the program warned of a possible lower state, with a gap or unpaired spins, though true metals can get that warning too. None was searched for. The mean Hall coefficient's sign depends on the scattering: r²SCAN's for equal paths is the opposite of that for equal times, and so may be wrong. In r²SCAN its ρλ differs 3.2-fold between directions, so a polycrystal's Hall coefficient can lie far from this mean.", "r²SCAN": 5.54, "PBEsol": 6.31, "LAK": 5.48, "HSE06": 5.5, "r²SCAN with spin–orbit coupling": 5.66}, {"member": "Al8Mo3 (C2/m)", "note": "In r²SCAN, PBEsol, LAK and r²SCAN with spin–orbit coupling its Fermi surface is small, so a slight shift of its bands or slight doping could change these values greatly. It has a gap, or nearly one, in HSE06, so it may be no metal. A hybrid's coarse mesh can open a false gap. For a field along at least one axis, the Hall coefficient's sign depends on the scattering. In r²SCAN its bands' parts of the mean Hall coefficient for equal paths nearly cancel, so unequal scattering could change even its sign. There's no value in HSE06.", "r²SCAN": -130.0, "PBEsol": -68.2, "LAK": -186.0, "r²SCAN with spin–orbit coupling": -131.0}, {"member": "Mo3Al (Pm-3n)", "note": "In HSE06 the program warned of a possible lower state, with a gap or unpaired spins, though true metals can get that warning too. None was searched for. The mean Hall coefficient's sign depends on the scattering: r²SCAN's for equal paths is the opposite of that for the phonons' own scattering in r²SCAN, and so may be wrong.", "r²SCAN": -1.8, "PBEsol": -1.49, "LAK": -2.06, "HSE06": -2.03, "r²SCAN with spin–orbit coupling": -1.8}], "agreement": {"margin": 0.05, "all methods": {"on_each_member's_sign": {"agree": 6, "disagree": 0}, "on_each_pair's_order": {"agree": 15, "disagree": 0}}, "PBEsol against r²SCAN": {"on_each_member's_sign": {"agree": 6, "disagree": 0}, "on_each_pair's_order": {"agree": 15, "disagree": 0}, "mean_difference": 10.4, "mean_absolute_difference_as_percent_of_the_mean_size": 42.3, "mean_absolute_difference_in_changes_between_members_as_percent_of_their_mean_size": 45.4}, "LAK against r²SCAN": {"on_each_member's_sign": {"agree": 6, "disagree": 0}, "on_each_pair's_order": {"agree": 15, "disagree": 0}, "mean_difference": -9.39, "mean_absolute_difference_as_percent_of_the_mean_size": 38.0, "mean_absolute_difference_in_changes_between_members_as_percent_of_their_mean_size": 40.9}, "r²SCAN with spin–orbit coupling against r²SCAN": {"on_each_member's_sign": {"agree": 6, "disagree": 0}, "on_each_pair's_order": {"agree": 15, "disagree": 0}, "mean_difference": -0.148, "mean_absolute_difference_as_percent_of_the_mean_size": 0.9, "mean_absolute_difference_in_changes_between_members_as_percent_of_their_mean_size": 0.9}, "HSE06 against r²SCAN": {"on_each_member's_sign": {"agree": 5, "disagree": 0}, "on_each_pair's_order": {"agree": 10, "disagree": 0}, "mean_difference": -0.2, "mean_absolute_difference_as_percent_of_the_mean_size": 12.5, "mean_absolute_difference_in_changes_between_members_as_percent_of_their_mean_size": 16.5}}}, {"quantity": "the mean weak-field Hall coefficient at 295 K, for equal relaxation times, in 1e-10 m³/C", "methods_and_checks": ["Plane-wave PAW DFT, on perfect crystals at zero pressure, some of which may really be disordered, or stable only at another pressure or temperature. The main method is r²SCAN. Every method takes the main one's 0 K lattice. The transport is semiclassical, and the scattering isn't calculated: all states are assumed to have equal times. The mean is a third of the Hall tensor's trace, and is negative for electrons. Our Hall coefficients missed their lab check, which was fixed beforehand for equal paths. In 15 nonmagnetic compounds at room temperature, two of them silicides and none an aluminide, the main method's differed from the measured ones by a median 59%, with one sign wrong, and 5 of 14 elements' signs were wrong too. For equal times the compounds' differed by 57%, with no sign wrong. With the phonons' own scattering they differed by 39%, with no sign wrong, in the 14 that gave a value. Most of the measurements are of films or were read off figures, and three doubtful ones were left out. Other studies of three of our worst misses, which we looked for only afterwards, differ from those used by up to tenfold and lie nearer to ours, so these figures may overstate our errors up to twofold."], "members": [{"member": "MoAl12 (Im-3)", "note": "In HSE06 the program warned of a possible lower state, with a gap or unpaired spins, though true metals can get that warning too. None was searched for. In r²SCAN its bands' parts of the mean Hall coefficient for equal paths nearly cancel, so unequal scattering could change even its sign.", "r²SCAN": -5.29, "PBEsol": -5.86, "LAK": -4.88, "HSE06": -5.25, "r²SCAN with spin–orbit coupling": -5.27}, {"member": "Al5Mo (R-3c)", "note": "In HSE06 the program warned of a possible lower state, with a gap or unpaired spins, though true metals can get that warning too. None was searched for.", "r²SCAN": -2.29, "PBEsol": -2.24, "LAK": -2.3, "HSE06": -2.54, "r²SCAN with spin–orbit coupling": -2.24}, {"member": "MoAl5 (P6_322)", "note": "In HSE06 the program warned of a possible lower state, with a gap or unpaired spins, though true metals can get that warning too. None was searched for. For a field along at least one axis, the Hall coefficient's sign depends on the scattering.", "r²SCAN": -3.31, "PBEsol": -3.18, "LAK": -3.38, "HSE06": -3.06, "r²SCAN with spin–orbit coupling": -3.18}, {"member": "MoAl4 (Cm)", "note": "In HSE06 the program warned of a possible lower state, with a gap or unpaired spins, though true metals can get that warning too. None was searched for. The mean Hall coefficient's sign depends on the scattering: r²SCAN's for equal paths is the opposite of that for equal times, and so may be wrong. In r²SCAN its ρλ differs 3.2-fold between directions, so a polycrystal's Hall coefficient can lie far from this mean.", "r²SCAN": -3.22, "PBEsol": -3.25, "LAK": -3.62, "HSE06": -3.76, "r²SCAN with spin–orbit coupling": -3.1}, {"member": "Al8Mo3 (C2/m)", "note": "In r²SCAN, PBEsol, LAK and r²SCAN with spin–orbit coupling its Fermi surface is small, so a slight shift of its bands or slight doping could change these values greatly. It has a gap, or nearly one, in HSE06, so it may be no metal. A hybrid's coarse mesh can open a false gap. For a field along at least one axis, the Hall coefficient's sign depends on the scattering. In r²SCAN its bands' parts of the mean Hall coefficient for equal paths nearly cancel, so unequal scattering could change even its sign. There's no value in HSE06.", "r²SCAN": -696.0, "PBEsol": -458.0, "LAK": -877.0, "r²SCAN with spin–orbit coupling": -710.0}, {"member": "Mo3Al (Pm-3n)", "note": "In HSE06 the program warned of a possible lower state, with a gap or unpaired spins, though true metals can get that warning too. None was searched for. The mean Hall coefficient's sign depends on the scattering: r²SCAN's for equal paths is the opposite of that for the phonons' own scattering in r²SCAN, and so may be wrong.", "r²SCAN": -0.035, "PBEsol": 0.214, "LAK": -0.346, "HSE06": -0.367, "r²SCAN with spin–orbit coupling": -0.115}], "agreement": {"margin": 0.05, "all methods": {"on_each_member's_sign": {"agree": 5, "disagree": 1}, "on_each_pair's_order": {"agree": 14, "disagree": 1}}, "PBEsol against r²SCAN": {"on_each_member's_sign": {"agree": 5, "disagree": 0, "too_close_to_tell": 1}, "on_each_pair's_order": {"agree": 14, "disagree": 1}, "mean_difference": 39.6, "mean_absolute_difference_as_percent_of_the_mean_size": 33.7, "mean_absolute_difference_in_changes_between_members_as_percent_of_their_mean_size": 34.2}, "LAK against r²SCAN": {"on_each_member's_sign": {"agree": 5, "disagree": 0, "too_close_to_tell": 1}, "on_each_pair's_order": {"agree": 14, "disagree": 1}, "mean_difference": -30.2, "mean_absolute_difference_as_percent_of_the_mean_size": 25.7, "mean_absolute_difference_in_changes_between_members_as_percent_of_their_mean_size": 26.0}, "r²SCAN with spin–orbit coupling against r²SCAN": {"on_each_member's_sign": {"agree": 5, "disagree": 0, "too_close_to_tell": 1}, "on_each_pair's_order": {"agree": 15, "disagree": 0}, "mean_difference": -2.29, "mean_absolute_difference_as_percent_of_the_mean_size": 2.0, "mean_absolute_difference_in_changes_between_members_as_percent_of_their_mean_size": 2.0}, "HSE06 against r²SCAN": {"on_each_member's_sign": {"agree": 4, "disagree": 0, "too_close_to_tell": 1}, "on_each_pair's_order": {"agree": 9, "disagree": 1}, "mean_difference": -0.166, "mean_absolute_difference_as_percent_of_the_mean_size": 10.0, "mean_absolute_difference_in_changes_between_members_as_percent_of_their_mean_size": 16.9}}}, {"quantity": "the transverse magnetoresistance at 295 K, in 10 T and for a path of 10 nm, in %", "methods_and_checks": ["Plane-wave PAW DFT, on perfect crystals at zero pressure, some of which may really be disordered, or stable only at another pressure or temperature. The main method is r²SCAN. Every method takes the main one's 0 K lattice. The transport is semiclassical, and the scattering isn't calculated: all states are assumed to have equal paths. It's a mean over three axes at right angles, and has no lab check."], "members": [{"member": "MoAl12 (Im-3)", "note": "In HSE06 the program warned of a possible lower state, with a gap or unpaired spins, though true metals can get that warning too. None was searched for.", "r²SCAN": 4.0, "PBEsol": 4.4, "LAK": 4.0, "HSE06": 4.3, "r²SCAN with spin–orbit coupling": 4.0}, {"member": "Al5Mo (R-3c)", "note": "In HSE06 the program warned of a possible lower state, with a gap or unpaired spins, though true metals can get that warning too. None was searched for.", "r²SCAN": 1.9, "PBEsol": 1.8, "LAK": 1.9, "HSE06": 1.9, "r²SCAN with spin–orbit coupling": 1.8}, {"member": "MoAl5 (P6_322)", "note": "In HSE06 the program warned of a possible lower state, with a gap or unpaired spins, though true metals can get that warning too. None was searched for.", "r²SCAN": 0.68, "PBEsol": 0.68, "LAK": 0.67, "HSE06": 0.65, "r²SCAN with spin–orbit coupling": 1.8}, {"member": "MoAl4 (Cm)", "note": "In HSE06 the program warned of a possible lower state, with a gap or unpaired spins, though true metals can get that warning too. None was searched for.", "r²SCAN": 1.1, "PBEsol": 1.3, "LAK": 1.2, "HSE06": 0.99, "r²SCAN with spin–orbit coupling": 1.2}, {"member": "Al8Mo3 (C2/m)", "note": "In r²SCAN, PBEsol, LAK and r²SCAN with spin–orbit coupling its Fermi surface is small, so a slight shift of its bands or slight doping could change these values greatly. It has a gap, or nearly one, in HSE06, so it may be no metal. A hybrid's coarse mesh can open a false gap. There's no value in HSE06.", "r²SCAN": 3.8, "PBEsol": 3.8, "LAK": 3.6, "r²SCAN with spin–orbit coupling": 3.6}, {"member": "Mo3Al (Pm-3n)", "note": "In HSE06 the program warned of a possible lower state, with a gap or unpaired spins, though true metals can get that warning too. None was searched for.", "r²SCAN": 1.6, "PBEsol": 1.6, "LAK": 1.7, "HSE06": 1.6, "r²SCAN with spin–orbit coupling": 1.5}], "agreement": {"margin": 0.01, "all methods": {"on_each_member's_sign": {"agree": 6, "disagree": 0}, "on_each_pair's_order": {"agree": 12, "disagree": 2, "too_close_to_tell": 1}}, "PBEsol against r²SCAN": {"on_each_member's_sign": {"agree": 6, "disagree": 0}, "on_each_pair's_order": {"agree": 15, "disagree": 0}, "mean_difference": 0.0833, "mean_absolute_difference_as_percent_of_the_mean_size": 5.4, "mean_absolute_difference_in_changes_between_members_as_percent_of_their_mean_size": 12.4}, "LAK against r²SCAN": {"on_each_member's_sign": {"agree": 6, "disagree": 0}, "on_each_pair's_order": {"agree": 15, "disagree": 0}, "mean_difference": -0.00167, "mean_absolute_difference_as_percent_of_the_mean_size": 3.1, "mean_absolute_difference_in_changes_between_members_as_percent_of_their_mean_size": 7.3}, "r²SCAN with spin–orbit coupling against r²SCAN": {"on_each_member's_sign": {"agree": 6, "disagree": 0}, "on_each_pair's_order": {"agree": 12, "disagree": 2, "too_close_to_tell": 1}, "mean_difference": 0.137, "mean_absolute_difference_as_percent_of_the_mean_size": 12.4, "mean_absolute_difference_in_changes_between_members_as_percent_of_their_mean_size": 29.2}, "HSE06 against r²SCAN": {"on_each_member's_sign": {"agree": 5, "disagree": 0}, "on_each_pair's_order": {"agree": 10, "disagree": 0}, "mean_difference": 0.032, "mean_absolute_difference_as_percent_of_the_mean_size": 4.7, "mean_absolute_difference_in_changes_between_members_as_percent_of_their_mean_size": 11.4}}}]}